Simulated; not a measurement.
{"formula": "TlAgScCl6", "space_group": "C2", "property": "effective masses", "method": {"name": "r²SCAN+rVV10 without spin–orbit coupling or phonons, as the bare bands' conductivity masses, averaged over each edge's carriers at 300 K", "program": "The DFT code and BoltzTraP2 26.3.1"}, "notes": ["A carrier's mass is the harmonic mean over directions.", "The distance to the next band is the least at one k-point, among the states within 0.1 eV of the edge.", "The moments are held in their order, which a real crystal may have lost at 300 K. Another order, even of nearly the same energy, can halve or double a heavy mass.", "The remaining notes are on the crystal's structure and ground state.", "Without a U, the gap in r²SCAN+rVV10 of a compound with moments on an open d shell can be several times too narrow.", "r²SCAN+rVV10 can choose the wrong magnetic order, or give one to a crystal that really has none."], "caution": "Some of these results are doubtful; see the notes after them.", "values": {"electron_mass_mₑ": 11, "electron_masses_by_direction_mₑ": {"at 8° from the normal to the bc plane": 5.7, "along b": 20, "at 8° from c": 27}, "electron_density_of_states_mass_mₑ": 8.5, "effective_density_of_conduction_states_at_300_K_per_cm3": 6.2e+20, "distance_to_the_next_conduction_band_of_its_spin_eV": 2.92, "hole_mass_mₑ": 5.0, "hole_masses_by_direction_mₑ": {"at 15° from [101]": 2.9, "at 17° from [10−1]": 6.7, "along b": 9.3}, "hole_density_of_states_mass_mₑ": 5.2, "effective_density_of_valence_states_at_300_K_per_cm3": 3e+20, "distance_to_the_next_valence_band_of_its_spin_eV": 0.09}, "structure": {"cell": {"a": 6.924, "b": 11.032, "c": 6.635, "beta": 94.51}, "sites": [["Tl", "2a", 0, 0, 0], ["Ag", "2b", 0, 0.3217, 0.5], ["Sc", "2b", 0, 0.6652, 0.5], ["Cl", "4c", 0.1228, 0.4882, 0.7231], ["Cl", "4c", 0.1681, 0.7993, 0.7431], ["Cl", "4c", 0.2002, 0.1665, 0.6932]], "relaxed_in": "r²SCAN+rVV10", "starting_structure": "a calculated one from the Alexandria database"}, "ground_state": {"method": "r²SCAN+rVV10", "program": "dft", "energy_above_hull_meV_per_atom": 64, "magnetic_order": "antiferromagnetic"}, "notes_on_the_results": {"notes": ["The gap of these bands, 0.45 eV, is well under HSE06's, 1.11, so their edges may be other states than the real ones, or have other shapes.", "The magnetic cell is twice as large as the crystal's primitive cell. That folds the bands, so the next band can be the same one, brought from another wavevector."], "on_the_method": {"known_error": "We have no test on magnets or on bands as narrow as its electrons' and holes', whose masses depend strongly on the functional, and whose real carriers often hop as small polarons."}}, "run_times": {"this_property": ["r²SCAN+rVV10 single point with band energies, 6 runs (18 atoms, 96 k-points, spin-polarised): from 22 s (bands at 1 k-point) to 4.1 min (bands at 320 k-points) on 16 vCPUs (Intel Xeon), summing to 14 min.", "BoltzTraP2, band interpolation and Boltzmann transport (18 atoms, 10 bands, 478 irreducible k-points): 5 s on 4 vCPUs (AMD EPYC).", "Together these used 3.8 vCPU-hours."]}}